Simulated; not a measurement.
{"formula": "C12H8FN2O2V", "space_group": "P-1", "property": "orbital make-up of the electronic states", "method": {"name": "r²SCAN+rVV10, with Löwdin's projections of the states", "program": "our DFT code", "known_error": "In our tests on 61 crystals, our DFT code and VASP agreed within 0.05 eV on a centre and 1 point on a share nine times in ten, but another choice of orbitals often changes a share by 10 to 60% of itself, and typically moves a centre by 0.1 eV, or by 0.3 for an early metal's d and 0.7 for a metal's p."}, "notes": ["Our DFT code projects the states on free atoms' orbitals, made orthogonal by Löwdin's method, and our own script averages over energy, so counts and shares are approximate.", "A shell's centre is the mean energy of the middle 80% of its filled states, over all its element's atoms, and its marks are the means around their 10% and 90% points. Its count includes its share of the bonds, so a formally empty shell has one too.", "Energies are from the valence-band top, and states are counted down to −12 eV. A shell may have gaps between its marks, so its centre is a mean and needn't be a level. Weight in a distant band can pull a mark far out, and the centre too.", "The shares of the highest filled and the lowest empty state are means over any states that are degenerate with them. Those within 0.3 eV can differ, since a flatter band nearby can outweigh that state.", "The rest of the states lies in shells that aren't named, such as most elements' outer s, or in no orbital, as between the atoms. Most metals' empty p shells aren't projected on, so their neighbours' counts and shares take in part of that weight.", "The remaining notes are on the crystal's structure and ground state.", "In a crystal of molecules, the gap in r²SCAN+rVV10 was typically 35 to 45% narrower than by G₀W₀ in our tests."], "caution": "Some of these results are doubtful; see the notes after them.", "structure": {"cell": {"a": 7.756, "b": 8.356, "c": 9.115, "alpha": 113.25, "beta": 102.81, "gamma": 98.71}, "sites": [["N", "2i", 0.1813, 0.1974, 0.3822], ["N", "2i", 0.255, 0.9262, 0.1583], ["H", "2i", 0.1027, 0.4682, 0.7316], ["H", "2i", 0.1087, 0.4345, 0.4471], ["H", "2i", 0.1843, 0.2326, 0.8195], ["H", "2i", 0.2865, 0.9455, 0.746], ["H", "2i", 0.2967, 0.8067, 0.9293], ["H", "2i", 0.3707, 0.6972, 0.5408], ["H", "2i", 0.3902, 0.5565, 0.9758], ["H", "2i", 0.3974, 0.5388, 0.2445], ["V", "2i", 0.1766, 0.1463, 0.1219], ["C", "2i", 0.1406, 0.3539, 0.6497], ["C", "2i", 0.1418, 0.3359, 0.4902], ["C", "2i", 0.1844, 0.2245, 0.6978], ["C", "2i", 0.2221, 0.0687, 0.4274], ["C", "2i", 0.228, 0.0758, 0.5853], ["C", "2i", 0.263, 0.9226, 0.3065], ["C", "2i", 0.281, 0.9366, 0.6231], ["C", "2i", 0.3014, 0.7978, 0.0453], ["C", "2i", 0.3144, 0.7862, 0.3457], ["C", "2i", 0.3241, 0.7984, 0.5082], ["C", "2i", 0.3538, 0.6568, 0.0734], ["C", "2i", 0.3587, 0.6486, 0.222], ["O", "2i", 0.1004, 0.0239, 0.914], ["O", "2i", 0.3888, 0.2512, 0.1692], ["F", "2i", 0.0686, 0.3307, 0.1641]], "relaxed_in": "r²SCAN+rVV10", "starting_structure": "a measured one from the Crystallography Open Database"}, "values": {"filled_shells": {"N 2p": {"electrons_per_atom": 3.6, "centre_eV": -4.55, "lower_mark_eV": -9.7, "upper_mark_eV": -1.4}, "H 1s": {"electrons_per_atom": 0.7, "centre_eV": -5.8, "lower_mark_eV": -10.1, "upper_mark_eV": -3.0}, "V 3d": {"electrons_per_atom": 2.9, "centre_eV": -3.03, "lower_mark_eV": -4.7, "upper_mark_eV": -1.5}, "C 2p": {"electrons_per_atom": 2.8, "centre_eV": -4.94, "lower_mark_eV": -9.9, "upper_mark_eV": -1.1}, "O 2p": {"electrons_per_atom": 4.7, "centre_eV": -1.96, "lower_mark_eV": -3.7, "upper_mark_eV": -0.5}, "F 2p": {"electrons_per_atom": 5.6, "centre_eV": -3.45, "lower_mark_eV": -4.6, "upper_mark_eV": -1.8}}, "shares_within_0.3_eV_of_the_valence_band_top_percent": {"C 2p": 47, "O 2p": 45, "N 2p": 6, "the rest": 1}, "shares_within_0.3_eV_of_the_conduction_band_bottom_percent": {"C 2p": 62, "N 2p": 19, "V 3d": 11, "O 2p": 5, "F 2p": 1, "the rest": 3}, "shares_of_the_highest_filled_state_percent": {"C 2p": 91, "N 2p": 6, "O 2p": 2, "F 2p": 1}, "shares_of_the_lowest_empty_state_percent": {"C 2p": 72, "N 2p": 20, "O 2p": 2, "V 3d": 2, "the rest": 4}}, "ground_state": {"method": "r²SCAN+rVV10", "program": "our DFT code", "energy_above_hull_meV_per_atom": 202, "magnetic_order": "none"}, "notes_on_the_results": {"notes": ["What a shell has below the lowest energy that is counted, as in the 2s bands of N, O and F, is left out, so its count can be short. That limit may run through a band here, so the marks and centres of H 1s may depend on it."]}, "run_times": {"this_property": ["Our DFT code, r²SCAN+rVV10 single point with density of states (52 atoms, 4×4×4 k-mesh, 448-point k-mesh for the density of states): 3.9 min on 16 vCPUs (Intel Xeon)."]}}